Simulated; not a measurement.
{"formula": "La6Ga2Ge", "space_group": "Immm", "property": "Bader charges", "method": {"name": "r²SCAN, with Bader's analysis of the density", "program": "our DFT code", "known_error": "In our tests on over 100 crystals, our DFT code's and VASP's mean charges of an element differed by 0.01 e in the median, and by about 0.3 e at most, in perchlorates, where our DFT code's match a calculation with all the electrons."}, "notes": ["Sites are numbered by element in the order of the structure's list, and are given only where an element's atoms differ by 0.05 e or more.", "A Bader charge is not an oxidation state: in a salt it's usually smaller, and in an alloy it also counts how the atoms share the space.", "Our own script averages the atoms' charges, and gives any maximum of the density on a bond between two like atoms of a non-metal or metalloid to those atoms.", "Electrons between the atoms, as in an electride, count as an atom's unless the density has a maximum there."], "caution": "The crystal's structure or ground state is in some doubt; see the notes after the results.", "structure": {"cell": {"a": 10.02, "b": 10.422, "c": 10.733}, "sites": [["La", "8l", 0, 0.3051, 0.2454], ["La", "8m", 0.2109, 0, 0.1692], ["La", "8n", 0.2645, 0.3281, 0], ["Ga", "4g", 0, 0.133, 0], ["Ga", "4i", 0, 0, 0.3808], ["Ge", "2b", 0, 0.5, 0.5], ["Ge", "2d", 0.5, 0, 0.5]], "relaxed_in": "r²SCAN", "starting_structure": "a calculated one from the Alexandria database"}, "values": {"mean_charges_e": {"La": 0.85, "Ga": -1.52, "Ge": -2.03}, "charges_of_unlike_sites_e": {"La1": 0.73, "La2": 0.9, "La3": 0.91, "Ga1": -1.48, "Ga2": -1.56, "Ge1": -2.08, "Ge2": -1.98}, "mean_basin_volumes_Å3": {"La": 30.3, "Ga": 29.4, "Ge": 39.6}}, "ground_state": {"method": "r²SCAN", "program": "our DFT code", "energy_above_hull_meV_per_atom": 88, "magnetic_order": "ferromagnetic", "kind_of_order_is_decided_in_this_method": false}, "notes_on_the_results": {"notes": ["The remaining notes are on the crystal's structure and ground state.", "The magnetic order is undecided, since the lowest states are too close to rank with confidence. DFT often gives a metal weak moments that the real one lacks, so this one's may not be real."]}, "run_times": {"this_property": ["Our DFT code, r²SCAN single point with Bader charges (18 atoms, 192 k-points, spin-polarised): 2.2 min on 16 vCPUs (Intel Xeon)."]}}